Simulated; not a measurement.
{"series": "Atoms on a site of W, beside F on a site of Se, in monolayer WSe₂", "what_changes": "what is put in", "about": "These values are gathered from the members' own records, and the series may have further members that aren't given here. A pair of members is compared in the methods that have both. The methods disagree on it if two put it in opposite orders, each by more than any stated margin, and it's otherwise too close to tell if one is within that margin. Signs are counted likewise. A percentage is null where the mean size is within the margin. Agreement between methods doesn't show that they're right.", "quantities": [{"quantity": "the neutral defect's formation energy, with every element from its own phase, in eV", "methods_and_checks": ["Plane-wave DFT, of single defects or pairs in free-standing monolayers, in cells of 72 to 252 sites at Γ, with no spin–orbit coupling. Each charge's lowest shape and spin was searched for, and charged cells are corrected to a lone defect. HSE06, r²SCAN+rVV10 and rev-vdW-DF2 are relaxed on their own lattices. The screened hybrid, whose exact exchange follows the sheet's screening, is a single point on HSE06's structure. X_Y is X on a site of Y, v a vacancy, ad an adatom and i an interstitial. The levels missed their lab check, by about 15% of the gap against 12 that were measured on substrates, and ordered those no better than chance. HSE06's type of doping was right in 24 of 26 cases. No formation energy was checked against a measurement."], "members": [{"member": "V_W–F_Se", "note": "Its reservoir is a metal that HSE06 suits poorly.", "HSE06": -1.98, "r²SCAN+rVV10": -2.39, "rev-vdW-DF2": -2.15}, {"member": "Nb_W–F_Se", "HSE06": -2.72, "r²SCAN+rVV10": -3.11, "rev-vdW-DF2": -2.76}, {"member": "Re_W–F_Se", "note": "Its reservoir is a metal that HSE06 suits poorly.", "HSE06": 0.41, "r²SCAN+rVV10": 0.13, "rev-vdW-DF2": 0.18}], "agreement": {"margin": 0.1, "all methods": {"on_each_member's_sign": {"agree": 3, "disagree": 0}, "on_each_pair's_order": {"agree": 3, "disagree": 0}}, "r²SCAN+rVV10 against HSE06": {"on_each_member's_sign": {"agree": 3, "disagree": 0}, "on_each_pair's_order": {"agree": 3, "disagree": 0}, "mean_difference": -0.36, "mean_absolute_difference_as_percent_of_the_mean_size": 21.1, "mean_absolute_difference_in_changes_between_members_as_percent_of_their_mean_size": 4.2}, "rev-vdW-DF2 against HSE06": {"on_each_member's_sign": {"agree": 3, "disagree": 0}, "on_each_pair's_order": {"agree": 3, "disagree": 0}, "mean_difference": -0.147, "mean_absolute_difference_as_percent_of_the_mean_size": 8.6, "mean_absolute_difference_in_changes_between_members_as_percent_of_their_mean_size": 6.1}}}, {"quantity": "the (+1/0) level, in eV above the middle of each method's own gap", "methods_and_checks": ["Plane-wave DFT, of single defects or pairs in free-standing monolayers, in cells of 72 to 252 sites at Γ, with no spin–orbit coupling. Each charge's lowest shape and spin was searched for, and charged cells are corrected to a lone defect. HSE06, r²SCAN+rVV10 and rev-vdW-DF2 are relaxed on their own lattices. The screened hybrid, whose exact exchange follows the sheet's screening, is a single point on HSE06's structure. X_Y is X on a site of Y, v a vacancy, ad an adatom and i an interstitial. The levels missed their lab check, by about 15% of the gap against 12 that were measured on substrates, and ordered those no better than chance. HSE06's type of doping was right in 24 of 26 cases. No formation energy was checked against a measurement."], "members": [{"member": "V_W–F_Se", "note": "HSE06's gap is 2.08 eV. The defect overlaps its images, so this value depends on the cell's size.", "HSE06": -1.25}, {"member": "Nb_W–F_Se", "note": "No such level was found in or near the gap."}, {"member": "Re_W–F_Se", "note": "HSE06's gap is 2.08 eV.", "HSE06": -0.44, "screened hybrid": -0.38, "r²SCAN+rVV10": -0.38, "rev-vdW-DF2": -0.52}]}, {"quantity": "the (0/-1) level, in eV above the middle of each method's own gap", "methods_and_checks": ["Plane-wave DFT, of single defects or pairs in free-standing monolayers, in cells of 72 to 252 sites at Γ, with no spin–orbit coupling. Each charge's lowest shape and spin was searched for, and charged cells are corrected to a lone defect. HSE06, r²SCAN+rVV10 and rev-vdW-DF2 are relaxed on their own lattices. The screened hybrid, whose exact exchange follows the sheet's screening, is a single point on HSE06's structure. X_Y is X on a site of Y, v a vacancy, ad an adatom and i an interstitial. The levels missed their lab check, by about 15% of the gap against 12 that were measured on substrates, and ordered those no better than chance. HSE06's type of doping was right in 24 of 26 cases. No formation energy was checked against a measurement."], "members": [{"member": "V_W–F_Se", "note": "HSE06's gap is 2.08 eV.", "HSE06": 0.29, "screened hybrid": 0.47, "r²SCAN+rVV10": 0.56, "rev-vdW-DF2": 0.74}, {"member": "Nb_W–F_Se", "note": "HSE06's gap is 2.08 eV.", "HSE06": 0.79, "screened hybrid": 0.84, "r²SCAN+rVV10": 0.84, "rev-vdW-DF2": 0.85}, {"member": "Re_W–F_Se", "note": "HSE06's gap is 2.08 eV.", "HSE06": 1.05, "screened hybrid": 1.04, "r²SCAN+rVV10": 1.01, "rev-vdW-DF2": 1.01}], "agreement": {"margin": 0.1, "all methods": {"on_each_member's_sign": {"agree": 3, "disagree": 0}, "on_each_pair's_order": {"agree": 3, "disagree": 0}}, "screened hybrid against HSE06": {"on_each_member's_sign": {"agree": 3, "disagree": 0}, "on_each_pair's_order": {"agree": 3, "disagree": 0}, "mean_difference": 0.0733, "mean_absolute_difference_as_percent_of_the_mean_size": 11.3, "mean_absolute_difference_in_changes_between_members_as_percent_of_their_mean_size": 25.0}, "r²SCAN+rVV10 against HSE06": {"on_each_member's_sign": {"agree": 3, "disagree": 0}, "on_each_pair's_order": {"agree": 3, "disagree": 0}, "mean_difference": 0.0933, "mean_absolute_difference_as_percent_of_the_mean_size": 16.9, "mean_absolute_difference_in_changes_between_members_as_percent_of_their_mean_size": 40.8}, "rev-vdW-DF2 against HSE06": {"on_each_member's_sign": {"agree": 3, "disagree": 0}, "on_each_pair's_order": {"agree": 3, "disagree": 0}, "mean_difference": 0.157, "mean_absolute_difference_as_percent_of_the_mean_size": 25.8, "mean_absolute_difference_in_changes_between_members_as_percent_of_their_mean_size": 64.5}}}]}